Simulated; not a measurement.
{"formula": "Sr2ZnSbO6", "space_group": "I4/m", "property": "electric field gradients and quadrupole couplings", "method": {"name": "r²SCAN", "program": "dft", "known_error": "In our tests on 74 crystals, none a known magnet or with a U, 83 quadrupole couplings lay typically 10% from the measured ones, but small ones can be far off, and in four salts with nearly degenerate d orbitals Fe's Mössbauer splittings were mostly 1.6 to 3 times too large."}, "notes": ["The gradients are for atoms at rest. Vzz is the tensor's principal value of largest size. A coupling is the size of eQVzz/h, for the isotope's tabulated quadrupole moment Q (Stone, IAEA, INDC(NDS)-0833, 2021). A site's number counts its element's sites in the structure's order.", "Spin–orbit coupling is left out, which can move the gradients at and beside Sb. In our tests it moved some heavy elements' by next to nothing, and Bi's in Bi₂Se₃ by over half.", "The gradients are those of the magnetic state, whose order, uneven filling of the orbitals or slight distortion can give a site a gradient or an asymmetry that the structure's symmetry forbids. Where it makes a site's atoms differ, the largest is given. An NQR line leaves out the hyperfine field of that order, which would split it.", "The remaining notes are on the crystal's structure and ground state.", "r²SCAN can give a metal moments that are too large, or that the real one lacks, and can choose the wrong order."], "caution": "Some of these results are doubtful; see the notes after them.", "structure": {"cell": {"a": 5.611, "c": 8.061}, "sites": [["Sr", "4d", 0, 0.5, 0.25], ["Zn", "2a", 0, 0, 0], ["Sb", "2b", 0, 0, 0.5], ["O", "4e", 0, 0, 0.2552], ["O", "8h", 0.2164, 0.2925, 0]], "relaxed_in": "r²SCAN", "starting_structure": "a calculated one from the Open Quantum Materials Database"}, "values": {"sites": {"Sr": {"Vzz_1e21_V_per_m2": -3.38, "asymmetry": 0.0, "isotope": "87Sr", "quadrupole_coupling_size_MHz": 24.9, "highest_NQR_line_MHz": 4.15}, "Zn": {"Vzz_1e21_V_per_m2": 0.31, "asymmetry": 0.0, "isotope": "67Zn", "quadrupole_coupling_size_MHz": 0.927, "highest_NQR_line_MHz": 0.278}, "Sb": {"Vzz_1e21_V_per_m2": 0.41, "asymmetry": 0.0, "Vzz_axis": "along c (towards a neighbouring O)", "isotope": "121Sb", "quadrupole_coupling_size_MHz": 5.45, "highest_NQR_line_MHz": 1.63}, "O1": {"Vzz_1e21_V_per_m2": 9.44, "asymmetry": 0.0, "isotope": "17O", "quadrupole_coupling_size_MHz": 5.84, "highest_NQR_line_MHz": 1.75}, "O2": {"Vzz_1e21_V_per_m2": 9.75, "asymmetry": 0.05, "isotope": "17O", "quadrupole_coupling_size_MHz": 6.04, "highest_NQR_line_MHz": 1.81}}}, "ground_state": {"method": "r²SCAN", "program": "dft", "energy_above_hull_meV_per_atom": 67, "magnetic_order": "ferromagnetic"}, "notes_on_the_results": {"notes": ["At Sb, a coarser mesh of k-points changes the gradient by 12%.", "By Löwdin's projections, Sb's p orbital along the axis of Vzz holds 0.60 electrons, and the two across it 0.60 each on average. These counts move charge from anions to cations, so they compare only between sites with like neighbours, and to about 0.03 electron. In our tests an imbalance of under 0.2 electron followed the gradient poorly.", "At Sr, Zn, O1 and O2, a coarser mesh of k-points may change the gradient by up to a quarter, or by 0.04 × 10²¹ V/m² where it is small.", "The remaining notes are on the crystal's structure and ground state.", "The crystal's carriers and moments are those of holes in its anions' p bands. A functional without exact exchange spreads such holes too far, and so can a hybrid on the same symmetric structure. A real crystal would probably trap them, on single anions or in bonds between two, and not be a magnetic metal."]}, "run_times": {"this_property": ["r²SCAN single point with electric field gradients, 2 runs (10 atoms, spin-polarised): 43 s (12×12×12 k-mesh) and 64 s (15×15×15 k-mesh) on 16 vCPUs (Intel Xeon).", "r²SCAN single point (10 atoms, 9×9×9 k-mesh, spin-polarised): 22 s on 16 vCPUs (AMD EPYC).", "Together these used 34 vCPU-minutes."]}}